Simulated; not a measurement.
{"title": "2 As (top layer) → As₂(g) + a dimer vacancy, at the two atoms of one dimer (bare As and bare As) on Si(001)-2×1, strained by +3.0% in its plane, with its top layer of As", "sort": "desorption of a group V dimer", "process": "epitaxy on Si from the vapour, or its doping, pretreatment or contamination", "equation": "2 As (top layer) → As₂(g) + a dimer vacancy", "surface": "Si(001)-2×1, strained by +3.0% in its plane, with its top layer of As: rows of dimers, eight to a cell. It is clean. The site is the two atoms of one dimer (As and As), which are bare.", "series": [{"series": "desorption of a group V dimer, as the strain changes (reaction: 2 As (top layer) → As₂(g) + a dimer vacancy; crystal: Si; face: (001)-2×1; cover of the other sites: none; top layers: one whole layer of the element that leaves; at the two atoms of one dimer (bare As and bare As))", "what_changes": "the strain", "here": "strained by +3.0% in its plane"}, {"series": "desorption of a group V dimer, as the reaction changes (crystal: Si; face: (001)-2×1; cover of the other sites: none; site: the two atoms of one dimer; strain: strained by +3.0% in its plane; top layers: one whole layer of the element that leaves)", "what_changes": "the reaction", "here": "2 As (top layer) → As₂(g) + a dimer vacancy, at the two atoms of one dimer (bare As and bare As)"}, {"series": "desorption of a group V dimer, as the top layers change (reaction: 2 As (top layer) → As₂(g) + a dimer vacancy; crystal: Si; face: (001)-2×1; cover of the other sites: none; strain: strained by +3.0% in its plane; at the two atoms of one dimer (bare As and bare As))", "what_changes": "the top layers", "here": "one whole layer of the element that leaves"}], "method": {"slab": "The slab has 7 atomic layers, and was built, before its strain, at the bulk's r²SCAN+rVV10 lattice constants. Its lowest two layers are held, as is the underside's ending of H. The top's reconstruction and cover were chosen, and weren't tested against others. For this record DFT relaxed all but the 64 held atoms of the slab's 144 (Si₉₆As₁₆H₃₂), in a periodic cell of 15.84 by 15.84 Å at 90° (2.51 nm²) that is 22.5 Å high.", "dft": "Plane-wave PAW DFT in our DFT code, with a cutoff of 510 eV (around which the plane waves fade out), the single k-point (0.25, 0.25), Gaussian smearing of 0.02 eV and a dipole correction. Each gas is one molecule in a box, at the same cutoff. Structures were converged on r²SCAN+rVV10's own forces, to 0.03 eV/Å unless a doubt says otherwise, by our optimiser, in which a learned potential only chooses the next point. Each energy is then a single point with a search for lower electronic states, magnetic ones included. The values in HSE06-D3(BJ), rev-vdW-DF2 and RPBE are such single points on r²SCAN+rVV10's structures, and not those methods' own minima or saddles. RPBE has no dispersion term, so can put a state that dispersion binds, as it does a large adsorbed molecule, far too high.", "search": "Paths were searched with the potential PET-MAD (PET-MAD-S 1.6, learned from r²SCAN without spin), with D3(BJ) added. From 1 choice of reacting atoms it relaxed 80 poses with the bonds half made, tried to climb from 1 of them to saddles, and drove the bonds from 10 other starts, and found 10 paths, repeats included. One of the lowest paths was then tried in DFT. A lower path, or another reaction altogether, may exist.", "zero_point_terms": "They are harmonic, from the vibrations of 16 atoms at and around the reacting bonds, with all the others held. Each is for r²SCAN+rVV10's own states, and needn't suit a method whose value is between others."}, "known_errors": ["This sort of step hasn't been checked against measurements. Where 17 of our saddles' energies from the gas were set against experiments, mostly for small molecules on silicon and metals, r²SCAN+rVV10 was off by 0.38 eV on average (70% of their mean size), and too low in 16. On the same structures the error was 0.30 eV (55%) in rev-vdW-DF2, 0.28 eV (51%) in RPBE.", "In 94 random steps of this kind, a second search with two to four times the tries found a path more than 0.1 eV lower, or one with no barrier, in 6, where barriers averaged 1.0 eV. Six slower ones hadn't ended, and neither search can find a mechanism that wasn't among its routes.", "On our structures, mostly of non-metals, VASP's single points repeated 133 of r²SCAN+rVV10's barriers to 0.008 eV on average (1% of their mean size), and 159 reaction energies to 0.012 eV (1%). A finer k-mesh moved such values by under 0.01 eV on average (under 1%), and by 0.17 eV at most.", "Energies are electronic ones, extrapolated to no smearing, with no zero-point, thermal or entropy terms and no spin–orbit coupling. They hold for this slab and coverage, and the slab's size wasn't varied for this case."], "doubts": ["The two atoms are the first to leave a perfect layer, and leave a vacancy in it. So these values needn't be those that are measured as a whole layer desorbs."], "reacting_bonds": {"site_and_mechanism": "the two atoms leave together", "bonds_to_break": ["As11–Si23", "As11–Si27", "As12–Si28", "As12–Si24"]}, "outcome": "No saddle was found. The atoms were dragged into the product's bonding, and fell out of it when they were let go. So as far as it was followed, the step needs only the rise to the products apart. The rest of the way to the gas wasn't calculated.", "values": [{"quantity": "rise with no saddle", "definition": "The energy of the products apart less that of the surface before the step. r²SCAN+rVV10 found no saddle on the way. The other methods didn't test for one.", "eV": {"r²SCAN+rVV10": 6.16, "HSE06-D3(BJ)": 6.55, "rev-vdW-DF2": 6.02, "RPBE": 5.26}, "agreement": "The slab's 3 methods with dispersion span 0.53 eV, or 9% of r²SCAN+rVV10's value.", "zero_point_term_to_add_eV": {"r²SCAN+rVV10": -0.07}}, {"quantity": "reaction energy", "definition": "The energy of the products apart less that of the surface before the step. It's negative where the step releases energy. The surface after is the lowest of 3 relaxed forms.", "eV": {"r²SCAN+rVV10": 6.16, "HSE06-D3(BJ)": 6.55, "rev-vdW-DF2": 6.02, "RPBE": 5.26}, "agreement": "The slab's 3 methods with dispersion agree on the sign, and span 0.53 eV, or 9% of r²SCAN+rVV10's value. RPBE, without dispersion, has the same sign as r²SCAN+rVV10.", "zero_point_term_to_add_eV": {"r²SCAN+rVV10": -0.07}}], "states": {"about": "All of these are r²SCAN+rVV10's, unless a key names another method. An atom's number is its place in the cell, and a bonded neighbour is any atom within about 1.3 times the sum of the covalent radii, which at a saddle can be a mere contact. Energies count from the surface before the step, with any arriving gas far away. Bader's charges are left out where their basins were doubtful, and on a slab with covalent bonds between like atoms, where their signs can mislead. Löwdin's are on another scale, and are too positive by the electrons that their orbitals miss, as their mean shows. Atoms' moments are Hirshfeld's. A slab's gap and edges are those of the whole thin slab at its k-points, surface states and underside included, so they aren't the material's own. Those points omit Γ, so they can overstate even the slab's gap, and serve only to compare states. Where a molecule has no bound empty level, its LUMO is a state of its box. The dipole is the whole cell's, and is positive where its positive end is on top.", "in_order": [{"state": "the surface before the step", "is": "a minimum", "energy_eV": 0.0, "lengths_Å": {"As11–Si23": 2.47, "As11–Si27": 2.48, "As12–Si28": 2.48, "As12–Si24": 2.47}, "bonded_neighbours_Å": {"As11": "Si23 2.47, Si27 2.48, As12 2.56", "As12": "Si24 2.47, Si28 2.48, As11 2.56", "Si23": "Si39 2.33, Si38 2.44, As11 2.47, As7 2.48", "Si24": "Si39 2.33, Si40 2.44, As12 2.47, As8 2.48", "Si27": "Si43 2.33, Si42 2.44, As15 2.48, As11 2.48", "Si28": "Si43 2.33, Si44 2.45, As12 2.48, As16 2.48"}, "loewdin_charges_e": {"As11": -0.07, "As12": -0.07, "Si23": 0.16, "Si24": 0.16, "Si27": 0.16, "Si28": 0.16, "mean of all atoms": 0.04}, "gap_eV": {"r²SCAN+rVV10": 1.39, "HSE06-D3(BJ)": 1.81}, "band_edges_from_the_vacuum_eV": {"r²SCAN+rVV10": {"highest_filled": -5.77, "lowest_empty": -4.38}, "HSE06-D3(BJ)": {"highest_filled": -5.97, "lowest_empty": -4.17}}, "dipole_e_Å": -0.74}, {"state": "the path's start", "is": "a minimum", "energy_eV": 0.0, "lengths_Å": {"As11–Si23": 2.48, "As11–Si27": 2.48, "As12–Si28": 2.48, "As12–Si24": 2.48}}, {"state": "the path's end", "is": "no minimum, but the point to which the atoms were dragged", "energy_eV": 5.68, "lengths_Å": {"As11–Si23": 4.45, "As11–Si27": 3.77, "As12–Si28": 4.46, "As12–Si24": 3.76}}, {"state": "the surface after the step", "is": "a minimum", "bonded_neighbours_Å": {"Si23": "Si39 2.34, Si38 2.41, As7 2.42", "Si24": "Si39 2.34, Si40 2.41, As8 2.42", "Si27": "Si43 2.34, Si42 2.41, As15 2.42", "Si28": "Si43 2.34, Si44 2.41, As16 2.41"}, "loewdin_charges_e": {"Si23": 0.06, "Si24": 0.06, "Si27": 0.06, "Si28": 0.06, "mean of all atoms": 0.04}, "moments_muB": {"cell": 0.0, "Si27": -0.54, "Si28": 0.54, "Si23": 0.54, "Si24": -0.54}, "gap_eV": {"r²SCAN+rVV10": 1.05, "HSE06-D3(BJ)": 1.37}, "band_edges_from_the_vacuum_eV": {"r²SCAN+rVV10": {"highest_filled": -5.38, "lowest_empty": -4.33}, "HSE06-D3(BJ)": {"highest_filled": -5.54, "lowest_empty": -4.17}}, "dipole_e_Å": -0.66}, {"state": "the leaving gas", "is": "a molecule of As₂", "bonded_neighbours_Å": {"As11": "As12 2.09", "As12": "As11 2.09"}, "loewdin_charges_e": {"As11": 0.06, "As12": 0.06, "mean of all atoms": 0.06}, "homo_lumo_gap_eV": {"r²SCAN+rVV10": 3.47, "HSE06-D3(BJ)": 4.04}}]}, "structures": {"about": "Positions in Å of the reacting groups and the atoms that hold them, with the vacuum along +z. The slab is periodic in its plane, so two bonded atoms may be printed a cell apart. The minima and saddles are r²SCAN+rVV10's.", "the path's start": "As7 8.62 3.96 14.96; As8 11.18 3.96 14.96; As11 8.62 7.92 14.96; As12 11.18 7.92 14.96; As15 8.62 11.88 14.96; As16 11.18 11.88 14.96; Si23 8.10 5.94 13.57; Si24 11.69 5.94 13.57; Si27 8.10 9.90 13.57; Si28 11.69 9.90 13.57; Si38 5.94 5.94 12.43; Si39 9.90 5.94 12.07; Si40 13.86 5.94 12.43; Si42 5.94 9.90 12.43; Si43 9.90 9.90 12.07; Si44 13.86 9.90 12.43", "the surface after the step": "As7 8.61 3.84 14.96; As8 11.18 3.84 14.96; As15 8.61 11.99 14.96; As16 11.18 12.00 14.96; Si23 8.01 5.72 13.56; Si24 11.78 5.71 13.56; Si27 8.01 10.12 13.56; Si28 11.78 10.12 13.56; Si38 5.91 5.89 12.41; Si39 9.90 5.97 12.19; Si40 13.89 5.89 12.41; Si42 5.91 9.94 12.41; Si43 9.89 9.87 12.19; Si44 13.89 9.94 12.41"}, "run_times": ["relaxations with the learned potential PET-MAD and D3(BJ) (144 atoms): 84 s on 8 vCPUs (AMD EPYC).", "r²SCAN+rVV10 relaxation in our DFT code, with the learned potential PET-MAD choosing the steps, 6 runs (142 to 144 atoms): 75 to 485 s each on 16 vCPUs (AMD EPYC).", "r²SCAN+rVV10 single point in our DFT code, with a search for lower electronic states, 9 runs (142 to 144 atoms): 140 to 560 s each on 16 vCPUs (AMD EPYC).", "search for the step's paths with the learned potential PET-MAD and D3(BJ) (144 atoms): 299 s on 16 vCPUs (AMD EPYC).", "r²SCAN+rVV10 search for saddles and their ends in our DFT code, with the learned potential PET-MAD choosing the steps (144 atoms): 3,557 s on 16 vCPUs (AMD EPYC).", "r²SCAN+rVV10 relaxation of a molecule in our DFT code, with the learned potential PET-MAD choosing the steps (2 atoms): 13 s on 8 vCPUs (AMD EPYC).", "r²SCAN+rVV10 single point of a molecule in our DFT code, with a search for lower electronic states (2 atoms): 49 s on 8 vCPUs (Intel Xeon).", "rev-vdW-DF2 single point of a molecule in our DFT code, with a search for lower electronic states (2 atoms): 23 s on 8 vCPUs (Intel Xeon).", "RPBE single point of a molecule in our DFT code, with a search for lower electronic states (2 atoms): 30 s on 8 vCPUs (Intel Xeon).", "HSE06-D3(BJ) single point of a molecule in our DFT code, with a search for lower electronic states (2 atoms): 36 s on 8 vCPUs (Intel Xeon).", "rev-vdW-DF2 single point in our DFT code, with a search for lower electronic states, 2 runs (142 to 144 atoms): 130 to 306 s each on 16 vCPUs (AMD EPYC).", "RPBE single point in our DFT code, with a search for lower electronic states, 2 runs (142 to 144 atoms): 89 to 231 s each on 16 vCPUs (AMD EPYC).", "HSE06-D3(BJ) single point in our DFT code, with a search for lower electronic states, 2 runs (142 to 144 atoms): 24 to 28 s each on one H200.", "r²SCAN+rVV10 force constants by finite differences in our DFT code, 2 runs (142 to 144 atoms): 1,538 to 5,311 s each on 16 vCPUs (AMD EPYC).", "r²SCAN+rVV10 force constants by finite differences in our DFT code (2 atoms): 63 s on 8 vCPUs (Intel Xeon)."]}